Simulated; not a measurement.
{"formula": "Gd5Si3", "space_group": "P6_3/mcm", "property": "relaxed structure and ground state", "method": {"name": "revPBE+D3", "program": "dft", "in_general": "The crystal is relaxed with density functional theory in a plane-wave PAW code, using revPBE+D3, with spin. That is revPBE, a GGA functional, with the D3(BJ) correction for dispersion forces. DFT starts from a learned potential's guess (PET-MAD or PET-OMat) where that lies near the starting structure, and from the starting structure too where the guess goes far. A few collinear magnetic orders are tried wherever a moment survives, and the relaxation keeps the starting symmetry unless such an order lowers it. All this is at 0 K, for perfectly ordered crystals, without zero-point energy, spin–orbit coupling or a Hubbard U."}, "values": {"volume_Å3_per_atom": 24.01, "density_g_per_cm3": 7.53, "formation_energy_eV_per_atom": -0.742, "band_gap_eV": 0.0, "magnetic_order": "ferromagnetic", "net_spin_moment_μB_per_formula_unit": 37.65, "largest_atomic_spin_moment_μB": 7.17}, "structure": {"cell": {"a": 8.463, "c": 6.193}, "sites": [["Gd", "4d", "1/3", "2/3", 0], ["Gd", "6g", 0.2556, 0, 0.25], ["Si", "6g", 0.612, 0, 0.25]], "relaxed_in": "revPBE+D3", "starting_structure": "a measured one from the Crystallography Open Database", "before_relaxation": {"space_group": "P6_3/mcm", "cell": {"a": 8.513, "c": 6.421}, "sites": [["Gd", "4d", "1/3", "2/3", 0], ["Gd", "6g", 0.2424, 0, 0.25], ["Si", "6g", 0.6044, 0, 0.25]]}}, "measured": ["Measured at an unlisted temperature: a = 8.513 Å and c = 6.421 Å (Journal of Solid State Chemistry 177, 415, 2004; COD 1533596). The relaxed volume is 4.7% smaller. In the measured cell, the relaxed fractional coordinates put every atom within 0.12 Å of its measured place."], "notes_on_the_results": {"notes": ["Relaxed Gd₅Si₃: space group P6_3/mcm, 16 atoms in the primitive cell, 24.01 Å³ per atom, 7.53 g/cm³", "Neighbours: Gd1 has 6 Si at 3.04 Å and 8 Gd (2 at 3.10 and 6 at 3.56 Å). Gd2 has 5 Si (2 at 2.89, 1 at 3.02 and 2 at 3.29 Å) and 10 Gd (4 at 3.56, 2 at 3.75 and 4 at 3.78 Å). Si has 9 Gd at 2.89 to 3.29 Å. The shortest Si–Si distance is 3.63 Å.", "Formation energy: −0.742 eV per atom, from hcp Gd (space group P6_3/mmc, antiferromagnetic in revPBE+D3, unlike the real metal) and Si (space group Fd-3m).", "Magnetism: ferromagnetic, with a net moment of 37.65 μB per formula unit (μ₀M = 2.284 T). The moments within atomic spheres, whose radii are about 0.4 of each atom's shortest bond and so grow with it, are Gd1 7.17, Gd2 7.13, Si −0.08 μB.", "This is the lowest state found from nine collinear starts. On the structure relaxed from parallel spins, rougher runs with fewer k-points give the states these energies in meV per Gd, by the share of pairs that are opposed: parallel, 0; all of Gd1–Gd1 at 3.10 Å, half of Gd1–Gd2 at 3.56 Å and none of Gd2–Gd2 at 3.78 Å, +28; half of Gd1–Gd1 at 3.10 Å, 1/4 of Gd1–Gd2 at 3.56 Å and half of Gd2–Gd2 at 3.78 Å, +29. With each relaxed and with the full k-points, the best other state lies 6.9 meV per Gd higher. The list leaves out further states, from +32 up.", "Band gap (revPBE+D3): none, so it is a metal. The density of states at the Fermi level, averaged over about 0.1 eV, is 0.55 per eV per atom. Its spin polarisation is 29%, in favour of the majority spin."]}, "run_times": {"this_calculation": ["revPBE+D3 single point, 7 runs (16 atoms, spin-polarised): from 15 s (36 k-points) to 43 s (150 k-points, light settings) on 4 vCPUs (AMD EPYC), summing to 3.4 min.", "revPBE+D3 single point, 5 runs (spin-polarised): from 17 s (16 atoms, 288 k-points) to 2.3 min (32 atoms, 144 k-points) on 16 vCPUs, summing to 4.1 min.", "revPBE+D3 relaxation, 3 runs (spin-polarised): from 17 s (16 atoms, 150 k-points, 5 steps) to 5.6 min (32 atoms, 75 k-points, 11 steps) on 16 vCPUs, summing to 6.4 min.", "revPBE+D3 single point with band energies (16 atoms, 288 k-points, bands at 78 k-points, spin-polarised): 47 s on 16 vCPUs (AMD EPYC).", "s-dftd3, D3 dispersion energies at several volumes (16 atoms): 1 s on 4 vCPUs (AMD EPYC).", "Together these used 3.2 vCPU-hours."]}}